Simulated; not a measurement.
{"formula": "RhF3", "space_group": "R-3c", "property": "point defect", "of": {"defect": "F vacancy"}, "method": {"name": "DD-RSH-CAM supercell at one k-point, with the atoms held where r²SCAN left them after a search in PBEsol, and corrected for its size", "program": "VASP 6.6.1, with our DFT code for the band gap and the permittivities, and pydefect 0.10.1 for the correction", "known_error": "Seven anion vacancies' levels were 0.2 eV from measured ones on average."}, "notes": ["Charges from +1 to −1 were calculated, in a supercell of 64 atoms whose images lie 9.8 Å apart. There, at one mean-value k-point, away from Γ, VASP relaxed eight defect structures with PBEsol, and then, with r²SCAN, the best at each charge that the defect held. A relaxation stops, often at its first step in the second functional, once it is predicted to gain under 4 meV more in the first or 8 meV in the second, and that gain is counted. One that runs out of steps may have up to 50 meV left. The size correction (after Kumagai and Oba) uses a static permittivity of 6.4 to 7.3 by axis.", "VASP then ran DD-RSH-CAM on three of the defect's structures and on the perfect cell, with the atoms held. Those are the states that were stable in r²SCAN or might become so, and the hybrid hasn't tested any other charge. The valence-band top is the perfect cell's highest level, moved by r²SCAN's step from its k-point to the true top, and the gap of 5.0 eV is DD-RSH-CAM's by our DFT code. DD-RSH-CAM's share of exact exchange falls from 100% at short range to 18% at long range, which is the inverse of the crystal's electronic permittivity, and is half way between at 0.4 Å. Where a band edge is made of d levels whose shell isn't full, DD-RSH-CAM's gap can be far too wide: by 1 to 3 eV in the monoxides from MnO to NiO (Liu et al., 2020, J. Phys.: Condens. Matter 32, 015502). In our tests it is 0.7 eV too wide in TiO₂, whose shell is empty, and in LiCoO₂, whose cobalt has no moment, it is 6.5 eV where HSE06 gives 4.2.", "The remaining notes are on the crystal's structure and ground state.", "In our tests on compounds of Rh, Ir, Pd, Pt or Au with oxygen or a halogen, the gap in r²SCAN was typically 30 to 50% narrower than HSE06's, which may itself be too wide."], "caution": "Some of these results are doubtful; see the notes after them.", "values": {"host_band_gap_eV": 5.02, "stable_charges": [1, 0, -1], "transition_levels": [{"charges": "+1/0", "above_valence_band_eV": 2.2, "below_conduction_band_eV": 2.81}, {"charges": "0/-1", "above_valence_band_eV": 3.66, "below_conduction_band_eV": 1.36}]}, "structure": {"cell": {"a": 4.884, "c": 13.603}, "sites": [["Rh", "6b", 0, 0, 0], ["F", "18e", 0.3344, 0, 0.25]], "relaxed_in": "r²SCAN", "starting_structure": "a measured one from the Crystallography Open Database"}, "ground_state": {"method": "r²SCAN", "program": "our DFT code", "energy_above_hull_meV_per_atom": 0, "magnetic_order": "none"}, "notes_on_the_results": {"notes": ["As the Fermi level rises through the gap, the defect's charge goes from +1 to 0, then −1. (+1/0) lies 2.20 eV above the valence-band top and 2.81 eV below the conduction-band bottom. (0/−1) lies 3.66 eV above the valence-band top and 1.36 eV below the conduction-band bottom.", "Counting from the valence-band top, the study from r²SCAN's energies, in HSE06's gap of 3.1 eV, has (+1/0) at 1.02 eV; (0/−1) at 1.95 eV. That puts (+1/0) 2.13 eV and (0/−1) 1.20 eV below HSE06's conduction-band bottom.", "At a charge of +1, its 2 nearest Rh (at first 1.98 Å away) move about 0.05 Å outwards. At a charge of 0, with one unpaired electron and 87% of the atoms' spin on two Rh, its 2 nearest Rh (at first 1.98 Å away) move about 0.1 Å inwards. At a charge of −1, its 2 nearest Rh (at first 1.98 Å away) move about 0.3 Å inwards.", "At a charge of +1, DD-RSH-CAM leaves a force of 1.6 eV/Å, net of any in the perfect cell, on an atom, so that state might gain up to some tenths of an eV by relaxing."]}, "run_times": {"this_property": ["Our DFT code, r²SCAN DFPT permittivity and Born charges with their ground state (8 atoms, 196 k-points, further k-points of its own for the field's response): 9 s on 16 vCPUs (AMD EPYC).", "Our DFT code, RPA@r²SCAN dielectric matrix at one q-point with its ground state (8 atoms, 9 k-points, 841 empty bands, 150 eV screening cutoff): 13 s on 4 vCPUs (AMD EPYC).", "Our DFT code, DD-RSH-CAM single point (8 atoms, 196 k-points): 32 s on 16 vCPUs (AMD EPYC).", "Our DFT code, DD-RSH-CAM's screened stand-in single point with band energies (8 atoms, 196 k-points, bands at 3 k-points): 44 s on 16 vCPUs (AMD EPYC).", "Our DFT code, r²SCAN single point (8 atoms, 100 k-points): 7 s on 4 vCPUs (AMD EPYC).", "Our DFT code, HSE06 single point with band energies (8 atoms, 196 k-points, bands at 3 k-points): 42 s on 16 vCPUs (AMD EPYC).", "Our DFT code, r²SCAN single point with band energies (8 atoms, 6×6×6 k-mesh, bands at 4 k-points): 7 s on 4 vCPUs (AMD EPYC).", "Our DFT code, r²SCAN DFPT Γ-point phonons, permittivity and Born charges with their ground state (8 atoms, 196 k-points, further k-points of its own for the field's response): 19 s on 16 vCPUs (AMD EPYC).", "pydefect, finite-size charge corrections, 8 runs: 2 s each on 4 vCPUs, summing to 16 s.", "Its runs, timed or not, include those on the perfect crystal, and the semilocal search for the defect's structures."]}}